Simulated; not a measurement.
{"series": "Grain boundaries in Ni (fcc): symmetric tilt about [-111]", "what_changes": "the tilt angle, which is 0° on (110)", "about": "These values are gathered from the members' own records, and the series may have further members that aren't given here. A pair of members is compared in the methods that have both. The methods disagree on it if two put it in opposite orders, each by more than any stated margin, and it's otherwise too close to tell if one is within that margin. Signs are counted likewise. A percentage is null where the mean size is within the margin. Agreement between methods doesn't show that they're right.", "quantities": [{"quantity": "the boundary's energy, in J/m²", "methods_and_checks": ["DFT at 0 K in the DFT code, on the lowest form that a search with potentials found, but for any that was set aside. The parted faces keep the boundary's repeat, with no larger reconstruction, and may keep part of the boundary. This sort missed its lab check, of clean boundaries in metals. The median of three of our higher-energy boundaries stood for a polycrystal. The energies were measured hot, and ours are at 0 K. Works of separation are unchecked."], "members": [{"member": "27.8°, Σ13 (431)[-111] symmetric tilt boundary"}, {"member": "38.2°, Σ7 (321)[-111] symmetric tilt boundary"}, {"member": "60.0°, Σ3 (112)[1-10] symmetric tilt boundary"}]}, {"quantity": "the work of separation, in J/m²", "methods_and_checks": ["DFT at 0 K in the DFT code, on the lowest form that a search with potentials found, but for any that was set aside. The parted faces keep the boundary's repeat, with no larger reconstruction, and may keep part of the boundary. This sort missed its lab check, of clean boundaries in metals. The median of three of our higher-energy boundaries stood for a polycrystal. The energies were measured hot, and ours are at 0 K. Works of separation are unchecked."], "members": [{"member": "27.8°, Σ13 (431)[-111] symmetric tilt boundary"}, {"member": "38.2°, Σ7 (321)[-111] symmetric tilt boundary"}, {"member": "60.0°, Σ3 (112)[1-10] symmetric tilt boundary"}]}, {"quantity": "the excess volume, in Å³/Å²", "methods_and_checks": ["DFT at 0 K in the DFT code, on the lowest form that a search with potentials found, but for any that was set aside. The parted faces keep the boundary's repeat, with no larger reconstruction, and may keep part of the boundary. This sort missed its lab check, of clean boundaries in metals. The median of three of our higher-energy boundaries stood for a polycrystal. The energies were measured hot, and ours are at 0 K. Works of separation are unchecked."], "members": [{"member": "27.8°, Σ13 (431)[-111] symmetric tilt boundary"}, {"member": "38.2°, Σ7 (321)[-111] symmetric tilt boundary"}, {"member": "60.0°, Σ3 (112)[1-10] symmetric tilt boundary"}]}]}